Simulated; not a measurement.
{"formula": "Zr4GaC2Bi", "space_group": "P-6m2", "property": "orbital make-up of the electronic states", "method": {"name": "r²SCAN, with Löwdin's projections of the states", "program": "our DFT code", "known_error": "In our tests on 61 crystals, our DFT code and VASP agreed within 0.05 eV on a centre and 1 point on a share nine times in ten, but another choice of orbitals often changes a share by 10 to 60% of itself, and typically moves a centre by 0.1 eV, or by 0.3 for an early metal's d and 0.7 for a metal's p."}, "notes": ["Our DFT code projects the states on free atoms' orbitals, made orthogonal by Löwdin's method, and our own script averages over energy, so counts and shares are approximate.", "A shell's centre is the mean energy of the middle 80% of its filled states, over all its element's atoms, and its marks are the means around their 10% and 90% points. Its count includes its share of the bonds, so a formally empty shell has one too.", "Energies are from the Fermi level, and states are counted down to −17 eV. A shell may have gaps between its marks, so its centre is a mean and needn't be a level. Weight in a distant band can pull a mark far out, and the centre too.", "Densities of states are of both spins, and are converged to about 5%, except beside narrow peaks and in dips. Those at the Fermi level are averaged over about 0.1 eV, so beside a steep edge they take in its tail.", "The rest of the states lies in shells that aren't named, such as most elements' outer s, or in no orbital, as between the atoms. Most metals' empty p shells aren't projected on, so their neighbours' counts and shares take in part of that weight.", "These states are calculated without spin–orbit coupling, which would split Bi 6p."], "structure": {"cell": {"a": 3.392, "c": 14.356}, "sites": [["Zr", "2g", 0, 0, 0.3287], ["Zr", "2h", "1/3", "2/3", 0.1566], ["Ga", "1a", 0, 0, 0], ["C", "2i", "2/3", "1/3", 0.2433], ["Bi", "1d", "1/3", "2/3", 0.5]], "relaxed_in": "r²SCAN", "starting_structure": "a calculated one from the Open Quantum Materials Database"}, "values": {"filled_shells": {"Zr 4d": {"electrons_per_atom": 2.9, "centre_eV": -2.7, "lower_mark_eV": null, "upper_mark_eV": -0.6}, "Ga 4s": {"electrons_per_atom": 1.3, "centre_eV": -5.78, "lower_mark_eV": -7.6, "upper_mark_eV": -3.1}, "Ga 4p": {"electrons_per_atom": 2.2, "centre_eV": -1.84, "lower_mark_eV": -5.8, "upper_mark_eV": -0.7}, "C 2p": {"electrons_per_atom": 3.3, "centre_eV": -3.38, "lower_mark_eV": -4.6, "upper_mark_eV": -2.5}, "Bi 6s": {"electrons_per_atom": 1.7, "centre_eV": -11.8, "lower_mark_eV": -13.5, "upper_mark_eV": -7.6}, "Bi 6p": {"electrons_per_atom": 3.4, "centre_eV": -3.7, "lower_mark_eV": null, "upper_mark_eV": -1.2}}, "states_at_the_fermi_level_per_eV_per_atom": 0.29, "mean_states_per_eV_per_atom_in_ranges_from_the_fermi_level": {"−1.5 to 0 eV": 0.49, "−0.3 to 0 eV": 0.38, "0 to 0.3 eV": 0.36, "0 to 1.5 eV": 0.49}, "shares_at_the_fermi_level_percent": {"Zr 4d": 67, "Bi 6p": 17, "Ga 4p": 6, "C 2p": 4, "Bi 6s": 1, "Ga 4s": 1, "the rest": 4}, "states_at_the_fermi_level_per_eV_per_atom_of_its_element": {"Zr 4d": 0.39, "Ga 4s": 0.018, "Ga 4p": 0.14, "C 2p": 0.043, "Bi 6s": 0.02, "Bi 6p": 0.39}}, "ground_state": {"method": "r²SCAN", "program": "our DFT code", "energy_above_hull_meV_per_atom": 38, "magnetic_order": "none"}, "notes_on_the_results": {"notes": ["Part of Zr 4d lies far down, among the s bands, which pull its lower mark down to −7.5 eV, so that isn't given as a value.", "Part of Bi 6p lies far down, among the s bands, which pull its lower mark down to −6.6 eV, so that isn't given as a value.", "Within 1.5 eV of the Fermi level the density of states, per eV and atom and averaged over about 0.1 eV, is highest (0.85) at −1.30 eV. It stays above half of that from −1.83 to −1.12 eV, which reaches beyond those 1.5 eV. Within 1.5 eV of the Fermi level it is lowest (0.29) at the Fermi level."]}, "run_times": {"this_property": ["Our DFT code, r²SCAN single point with density of states (8 atoms, 432 k-points, 2,420-point k-mesh for the density of states): 51 s on 4 vCPUs (AMD EPYC)."]}}